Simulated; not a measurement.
{"formula": "C13H14N2", "space_group": "P-1", "property": "electric field gradients and quadrupole couplings", "method": {"name": "r²SCAN+rVV10", "program": "dft", "known_error": "In our tests on 74 crystals, 83 quadrupole couplings of various elements lay typically 10% from the measured ones, and within 25% four times in five, though small ones can be far off."}, "notes": ["The gradients are for atoms at rest. Vzz is the tensor's principal value of largest size. A coupling is the size of eQVzz/h, for the isotope's tabulated quadrupole moment Q (Stone, IAEA, INDC(NDS)-0833, 2021). A site's number counts its element's sites in the structure's order.", "Our tests had no ²H, and no ¹⁴N in a molecule. Where water or a CH₃, NH₃ or NH₄ group turns, a measured coupling is an average, and can be far smaller.", "The remaining notes are on the crystal's structure and ground state.", "In a crystal of molecules, the gap in r²SCAN+rVV10 was typically 35 to 45% narrower than by G₀W₀ in our tests."], "caution": "Some of these results are doubtful; see the notes after them.", "values": {"sites": {"C1": {"Vzz_1e21_V_per_m2": 1.73, "asymmetry": 0.4}, "C2": {"Vzz_1e21_V_per_m2": 1.45, "asymmetry": 0.46}, "C3": {"Vzz_1e21_V_per_m2": 3.84, "asymmetry": 0.21}, "C4": {"Vzz_1e21_V_per_m2": 2.95, "asymmetry": 0.63}, "C5": {"Vzz_1e21_V_per_m2": 0.73, "asymmetry": 0.17}, "C6": {"Vzz_1e21_V_per_m2": 2.21, "asymmetry": 1.0}, "C7": {"Vzz_1e21_V_per_m2": 3.17, "asymmetry": 0.23}, "C8": {"Vzz_1e21_V_per_m2": 2.23, "asymmetry": 0.28}, "C9": {"Vzz_1e21_V_per_m2": 0.75, "asymmetry": 0.07}, "C10": {"Vzz_1e21_V_per_m2": 2.04, "asymmetry": 0.32}, "C11": {"Vzz_1e21_V_per_m2": 3.04, "asymmetry": 0.15}, "C12": {"Vzz_1e21_V_per_m2": -2.82, "asymmetry": 0.34}, "C13": {"Vzz_1e21_V_per_m2": 2.01, "asymmetry": 0.41}, "H1": {"Vzz_1e21_V_per_m2": 2.9, "asymmetry": 0.09, "isotope": "2H", "quadrupole_coupling_size_MHz": 0.201, "highest_NQR_line_MHz": 0.155}, "H2": {"Vzz_1e21_V_per_m2": 2.96, "asymmetry": 0.09, "isotope": "2H", "quadrupole_coupling_size_MHz": 0.204, "highest_NQR_line_MHz": 0.158}, "H3": {"Vzz_1e21_V_per_m2": 2.78, "asymmetry": 0.03, "isotope": "2H", "quadrupole_coupling_size_MHz": 0.192, "highest_NQR_line_MHz": 0.145}, "H4": {"Vzz_1e21_V_per_m2": 2.84, "asymmetry": 0.05, "isotope": "2H", "quadrupole_coupling_size_MHz": 0.196, "highest_NQR_line_MHz": 0.149}, "H5": {"Vzz_1e21_V_per_m2": 2.88, "asymmetry": 0.07, "isotope": "2H", "quadrupole_coupling_size_MHz": 0.199, "highest_NQR_line_MHz": 0.153}, "H6": {"Vzz_1e21_V_per_m2": 2.88, "asymmetry": 0.08, "isotope": "2H", "quadrupole_coupling_size_MHz": 0.199, "highest_NQR_line_MHz": 0.153}, "H7": {"Vzz_1e21_V_per_m2": 2.89, "asymmetry": 0.08, "isotope": "2H", "quadrupole_coupling_size_MHz": 0.199, "highest_NQR_line_MHz": 0.154}, "H8": {"Vzz_1e21_V_per_m2": 2.77, "asymmetry": 0.02, "isotope": "2H", "quadrupole_coupling_size_MHz": 0.192, "highest_NQR_line_MHz": 0.145}, "H9": {"Vzz_1e21_V_per_m2": 2.77, "asymmetry": 0.04, "isotope": "2H", "quadrupole_coupling_size_MHz": 0.191, "highest_NQR_line_MHz": 0.145}, "H10": {"Vzz_1e21_V_per_m2": 2.93, "asymmetry": 0.06, "isotope": "2H", "quadrupole_coupling_size_MHz": 0.203, "highest_NQR_line_MHz": 0.155}, "H11": {"Vzz_1e21_V_per_m2": 2.76, "asymmetry": 0.03, "isotope": "2H", "quadrupole_coupling_size_MHz": 0.19, "highest_NQR_line_MHz": 0.144}, "H12": {"Vzz_1e21_V_per_m2": 2.84, "asymmetry": 0.04, "isotope": "2H", "quadrupole_coupling_size_MHz": 0.196, "highest_NQR_line_MHz": 0.149}, "H13": {"Vzz_1e21_V_per_m2": 2.91, "asymmetry": 0.07, "isotope": "2H", "quadrupole_coupling_size_MHz": 0.201, "highest_NQR_line_MHz": 0.154}, "H14": {"Vzz_1e21_V_per_m2": 2.57, "asymmetry": 0.27, "isotope": "2H", "quadrupole_coupling_size_MHz": 0.177, "highest_NQR_line_MHz": 0.145}, "N1": {"Vzz_1e21_V_per_m2": -7.42, "asymmetry": 0.18, "Vzz_axis": "at 57° to its shortest bond (to C)", "isotope": "14N", "quadrupole_coupling_size_MHz": 3.67, "highest_NQR_line_MHz": 2.92}, "N2": {"Vzz_1e21_V_per_m2": -8.73, "asymmetry": 0.4, "Vzz_axis": "at 89° to the line to its nearest atom, an H", "isotope": "14N", "quadrupole_coupling_size_MHz": 4.31, "highest_NQR_line_MHz": 3.67}}}, "structure": {"cell": {"a": 6.944, "b": 7.361, "c": 10.74, "alpha": 106.84, "beta": 92.35, "gamma": 93.97}, "sites": [["C", "2i", 0.0068, 0.2929, 0.1483], ["C", "2i", 0.0328, 0.2435, 0.92], ["C", "2i", 0.0771, 0.7762, 0.9792], ["C", "2i", 0.1924, 0.3808, 0.167], ["C", "2i", 0.2115, 0.8071, 0.4641], ["C", "2i", 0.2212, 0.3334, 0.948], ["C", "2i", 0.2459, 0.0176, 0.5264], ["C", "2i", 0.2678, 0.1404, 0.449], ["C", "2i", 0.28, 0.8665, 0.0065], ["C", "2i", 0.2635, 0.0943, 0.6614], ["C", "2i", 0.309, 0.3345, 0.5066], ["C", "2i", 0.3044, 0.2903, 0.7202], ["C", "2i", 0.3278, 0.4104, 0.6414], ["H", "2i", 0.0283, 0.8041, 0.1797], ["H", "2i", 0.072, 0.7181, 0.7689], ["H", "2i", 0.0795, 0.771, 0.3999], ["H", "2i", 0.1974, 0.7308, 0.5369], ["H", "2i", 0.2603, 0.4398, 0.2647], ["H", "2i", 0.2547, 0.0827, 0.3435], ["H", "2i", 0.25, 0.0009, 0.7229], ["H", "2i", 0.2805, 1.0193, 0.055], ["H", "2i", 0.3323, 0.7553, 0.4054], ["H", "2i", 0.3284, 0.4294, 0.4469], ["H", "2i", 0.3623, 0.8048, 0.0709], ["H", "2i", 0.3556, 0.8477, 0.9172], ["H", "2i", 0.3613, 0.5621, 0.6866], ["H", "2i", 0.4566, 0.462, 0.8884], ["N", "2i", 0.2999, 0.4013, 0.0711], ["N", "2i", 0.3354, 0.3675, 0.8553]], "relaxed_in": "r²SCAN+rVV10", "starting_structure": "a measured one from the Crystallography Open Database"}, "ground_state": {"method": "r²SCAN+rVV10", "program": "dft", "energy_above_hull_meV_per_atom": 135, "magnetic_order": "none"}, "notes_on_the_results": {"notes": ["By Löwdin's projections, N1's p orbital along the axis of Vzz holds 1.57 electrons, and the two across it 1.20 each on average; N2's p orbital along the axis of Vzz holds 1.64 electrons, and the two across it 1.23 each on average. These counts move charge from anions to cations, so they compare only between sites with like neighbours, and to about 0.03 electron. In our tests such counts followed large changes of a gradient, but not always those of about 10%.", "Where the asymmetry is near 1, Vzz's sign and axis say little.", "The remaining notes are on the crystal's structure and ground state.", "Its volume ends 7% smaller than in the measured structure from which it began. The calculation leaves out thermal and zero-point expansion."]}, "run_times": {"this_property": ["r²SCAN+rVV10 single point with electric field gradients (58 atoms, 80 k-points): 17 s on 16 vCPUs (AMD EPYC).", "r²SCAN+rVV10 single point (58 atoms, 80 k-points): 33 s on 16 vCPUs (AMD EPYC).", "Together these used 13 vCPU-minutes."]}}